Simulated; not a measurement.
{"film": "amorphous Sc₂O₃", "guest": "Na", "method": "Plane-wave PAW DFT in our DFT code, at Γ, in fixed periodic cells with one added atom of the guest. Many starts were proposed by a learned potential, and r²SCAN found every structure here, with a cutoff of 330 eV, coarse grids and a held total spin. Energies are single points at those structures, with a free spin and the program's search for lower electronic states, in r²SCAN, r²SCAN+rVV10 and PBEsol at 570 eV, and in HSE06 and DD-PBE0 at 510 eV. (The cutoffs are smooth, and the program's warnings quote their upper ends, 10% higher.) Another method may prefer another site, spin or path than r²SCAN's. DD-PBE0 is PBE0 with 1/ε∞ of exact exchange, here 0.23. A full shell with a wide gap was tested for a magnetic state only in r²SCAN. There is no spin–orbit coupling, and no thermal or zero-point term. A cell's highest filled and lowest empty Kohn–Sham levels are given where they lie at the guest, shifted for its images, which can put them outside the gap.", "cells": "The film is modelled by 6 periodic cells, with no surface, which were chosen from 11 for a low energy and a wide gap. First the learned potential PET-MAD-S 1.6 quenched them from the melt at a median rate of about 300 K/ps, with springs to keep hot anions from pairing. r²SCAN, in an earlier build of our DFT code, then aged each by keeping whichever of over 100 local disturbances lowered it, and r²SCAN+rVV10 relaxed it to zero stress. This record uses 2 of them.", "check_against_measurements": "We found no measured energy of solution or charge level to check these against. Ten ions' bonds in silica, two silicate glasses and As₂Se₃ were a mean of 3.7% from those in X-ray absorption, and mostly too long, which missed our mark of 3%. The measured ions have compensating charges nearby, which these lack, and six are in a glass of another composition.", "known_errors": "Cells scatter by a median 0.14 eV, and in 10 trials another seed's first search moved the stablest energy by a mean of 0.15 eV (each about 6% of a typical one), and at worst by 0.65 eV. In cells four times as large, 9 energies at charge +1 moved by a mean of 0.02 eV (about 1%), 16 at +2 by 0.10 eV (2%), and 10 at higher charges by 0.25 eV (5%), and at worst by 0.53 eV. About a tenth of charged sites have a potential that is centred away from the guest, and can be further off. VASP's r²SCAN, at the same structures, differed from 21 energies of solution by a mean of 0.04 eV (1.5%). A search twice as hard found a site over 0.1 eV lower for 16 of 81 charges, and ended that much higher for 3. Real films have rarer and deeper sites, and other defects, than a few small cells do, and their density may differ.", "film_alone": {"atoms_in_a_cell": {"O": 63, "Sc": 42}, "density_g_per_cm3": 3.88, "r²SCAN_permittivity_at_Γ_as_a_median_of_three_cells": {"static": 20.17, "optical": 4.29}, "gap_at_Γ_eV": {"r²SCAN": 4.35, "r²SCAN+rVV10": 4.34, "PBEsol": 3.83, "HSE06": 5.58, "DD-PBE0": 6.14}}, "definitions": "An energy of solution is that of moving one atom from its own crystal (bcc Na, relaxed in each semilocal method on a dense mesh), or from the vacuum, to the lowest site found in a cell. Any electrons go to or from the middle of that method's gap. A real contact sets another Fermi level, and each eV higher adds the charge × 1 eV, so a negative energy needn't mean that the metal dissolves. A charge is the whole cell's, and needn't be the guest's oxidation state. Its images are corrected by Kumagai and Oba's scheme. Charges from 0 to +1 were tried. A learned potential relaxed over 100 starts in a cell, in its voids and its bonds, and at each charge r²SCAN relaxed the lowest few and some others. The guest replaces no atom, so a slow reaction with the film could end lower. A charge has values only if r²SCAN leaves no loose electron, hole or spin in the film in at least half of the cells, though the film's own bonds may take up or give a pair of electrons. A level under 0 or over the gap lies in a band. Two of the film's atoms count as bonded up to 0.33 Å over their covalent radii's sum, unless both are Si, Ge, B or P and they share two or more N, O or C neighbours. A bond is listed as broken or made only if their distance also changes by over 0.5 Å, and a metal's contacts with metals, Si or Ge aren't listed.", "stablest_charge_at_mid-gap": {"r²SCAN": "+1", "r²SCAN+rVV10": "+1", "PBEsol": "+1", "HSE06": "+1", "DD-PBE0": "+1"}, "its_mean_energy_of_solution_eV": {"from_its_crystal": {"r²SCAN": -1.08, "r²SCAN+rVV10": -1.21, "PBEsol": -1.02}, "from_the_free_atom": {"r²SCAN": -2.16, "r²SCAN+rVV10": -2.34, "PBEsol": -2.17, "HSE06": -2.04, "DD-PBE0": -2.04}}, "references'_moments_μB": {"the_free_atom": 1.0}, "methods_agree_on": {"the_sign_from_its_crystal": true, "the_sign_from_the_free_atom": true}, "by_charge": {"+1": {"mean_from_its_crystal_eV": {"r²SCAN": -1.08, "r²SCAN+rVV10": -1.21, "PBEsol": -1.02}, "mean_from_the_free_atom_eV": {"r²SCAN": -2.16, "r²SCAN+rVV10": -2.34, "PBEsol": -2.17, "HSE06": -2.04, "DD-PBE0": -2.04}, "r²SCAN_lowest_sites": {"cell 1": {"from_its_crystal_eV": -0.94, "charge_correction_in_that_eV": 0.09, "film's_bonds_changed": "none", "neighbours_Å": "O 2.12, O 2.19, O 2.19, O 2.27, O 2.69", "guest's_Bader_charge_e": 0.84, "cell's_moment_μB": 0, "atoms_within_3.6_Å_of_the_guest_xyz": "O 0.80 0.46 -1.91; O 0.75 1.17 1.69; O 0.46 -2.13 -0.24; O -2.00 -0.34 1.02; O -2.12 1.15 -1.19; Sc 2.09 -1.27 -1.45; Sc -0.38 2.21 -1.78; Sc -0.52 0.14 2.87; Sc -2.24 1.84 0.73; Sc -1.28 -2.44 1.23; O -0.70 3.05 0.08; O 3.11 -0.50 0.24; O -1.77 -1.28 -2.44; Sc -3.11 -0.82 -0.85; Sc 2.73 0.35 2.06; Sc -0.15 -0.39 -3.47; Sc -0.65 -2.99 -1.71; O 1.48 -0.89 3.14"}, "cell 2": {"from_its_crystal_eV": -1.23, "charge_correction_in_that_eV": 0.1, "film's_bonds_changed": {"broken": {"Sc–O": 2}, "made": {"Sc–O": 2}}, "neighbours_Å": "O 2.18, O 2.25, O 2.26, O 2.49, O 2.73, O 2.84", "guest's_Bader_charge_e": 0.86, "cell's_moment_μB": 0, "atoms_within_3.6_Å_of_the_guest_xyz": "O 1.17 1.71 0.67; O 0.88 0.17 -2.07; O -0.14 -1.39 1.77; O -2.02 0.33 -1.43; O -2.47 -0.28 1.14; O -0.28 -2.65 -0.97; Sc -1.45 -2.45 0.70; Sc -0.75 1.23 -2.59; O 2.93 -0.87 0.50; Sc 1.01 -1.72 -2.52; Sc 1.83 -1.70 2.08; Sc -2.90 1.47 0.23; Sc 2.94 0.96 1.20; O -1.61 2.76 0.97; Sc 0.13 2.53 2.20; Sc -1.64 -0.45 2.98; O 2.06 0.10 2.86"}}}}, "charges_with_no_value": {"0": "In r²SCAN an electron lies in the film, away from the guest, in most or all of the cells."}, "run_times": ["the guest's starting places, by geometry alone, 2 runs: 8 s each on 4 vCPUs (Intel Xeon).", "relaxations with a learned potential, and not DFT, 8 runs (106 atoms): 6 to 19 s each on one shared H100.", "relaxations at each charge, in r²SCAN at the searches' cutoff, in our DFT code, 2 runs (106 atoms): 582 to 647 s each on 8 vCPUs (AMD EPYC 9755, Intel Xeon).", "single points in r²SCAN, then r²SCAN+rVV10, then PBEsol, with the search for lower states, in our DFT code, 4 runs (105 to 106 atoms): 90 to 234 s each on 8 vCPUs (AMD EPYC).", "single points in HSE06, then DD-PBE0, with the search for lower states, in our DFT code, 2 runs (105 atoms): 17 to 23 s each on one H200.", "single points in HSE06, then DD-PBE0, with the search for lower states, in our DFT code, 2 runs (106 atoms): 19 to 23 s each on one H100.", "relaxations of the film with the guest taken out, in r²SCAN at the searches' cutoff, in our DFT code, 2 runs (105 atoms): 72 to 98 s each on 4 vCPUs (AMD EPYC 9755, Intel Xeon).", "single points in r²SCAN, with the search for lower states, in our DFT code (105 atoms): 81 s on 8 vCPUs (Intel Xeon).", "the free atom in r²SCAN, in our DFT code (1 atoms): 24 s on 8 vCPUs (AMD EPYC).", "the free atom in r²SCAN+rVV10, in our DFT code (1 atoms): 30 s on 8 vCPUs (AMD EPYC).", "the free atom in PBEsol, in our DFT code (1 atoms): 10 s on 8 vCPUs (AMD EPYC).", "the free atom in HSE06, in our DFT code (1 atoms): 23 s on 8 vCPUs (AMD EPYC).", "the free atom in DD-PBE0, in our DFT code (1 atoms): 22 s on 8 vCPUs (AMD EPYC).", "the guest's own crystal, relaxed in r²SCAN, in our DFT code (1 atoms): 10 s on 8 vCPUs (AMD EPYC).", "the guest's own crystal, relaxed in r²SCAN+rVV10, in our DFT code (1 atoms): 10 s on 8 vCPUs (AMD EPYC).", "the guest's own crystal, relaxed in PBEsol, in our DFT code (1 atoms): 8 s on 8 vCPUs (AMD EPYC)."]}